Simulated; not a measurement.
{"material": "Pm-3m FeCo(110) on Pnma NiSi(001)", "family": "joints between two conductors", "design": {"substrate": "NiSi", "film": "FeCo", "fit": 1}, "method": "One abrupt interface between two stoichiometric slabs in vacuum, at 0 K, with the film strained to the substrate. Indices are on the axes of each space group's standard setting. Each crystal was relaxed beforehand in r²SCAN+rVV10 in VASP. The learned potential PET-MAD ranked its faces and endings, and with D3 chose the arrangement, and but for magnetic metals and some other magnets set the film's thinning and inner displacements and each slab's far face, which DFT holds as they are. r²SCAN+rVV10 in our DFT code (PAW, 480 eV, dipole correction) relaxed up to 6 Å on each side of the interface, and the same atoms of each slab alone, for up to three pairs of endings. The values are those of the pair with the highest work of separation less the cost of its two cuts, which is the potential's less what the bare slabs gain in DFT.", "check_against_measurements": {"summary": "The works were compared with published values for 30 pairs. The 6 pairs of solid elements, whose values rest on estimated surface energies, were 0.27 J/m² off (root mean square), but the 24 of a metal on a carbide, nitride or boride, mostly measured as liquid drops and then raised by 28% (the median by which the solid metals' calculated surface energies exceed their liquids' measured surface tensions), were 1.3 J/m² too high on average, and their differences hardly beat predicting none (1.15 against 1.26 J/m²). The work functions of 41 faces, nearly all of elements, were 0.31 eV off, and 0.11 eV too low on average. Works between other compounds, and the distance, are unchecked. About a fifth of the library was added after this comparison: most of its magnets, ordered alloys and semimetals, every crystal of over 24 atoms, and those with Pr, Nd or a noble gas.", "properties": {"work of separation": {"bar": "missed, with an error in a change of 1.18 J/m², against a bar of 0.45 and 1.44 for predicting no change", "least_change_taken_as_resolved": "1.45 J/m²"}, "contact potential": {"bar": "missed, with an error in a change of 0.41 eV, against a bar of 0.30 and 0.82 for predicting no change", "least_change_taken_as_resolved": "0.45 eV"}}}, "warnings": ["Nothing tests how far the two crystals would react in time, or whether this interface could be grown. Other faces, endings or oxygen contents can give very different values."], "substrate": {"formula": "NiSi", "space_group": "Pnma", "lattice_lengths_A": [5.109, 3.329, 5.567], "face": "(001)", "cells_in_the_ending": 1, "outer_planes_before_relaxing": "Si, Ni at 0.6 Å, Ni at 1.3 Å, Si at 1.9 Å", "on_the_relaxed_bare_face": "each element's outermost atom lies at a depth of 0.0 Å for Si and 0.7 Å for Ni", "bare_work_function_eV": 4.59}, "film": {"formula": "FeCo", "space_group": "Pm-3m", "lattice_lengths_A": [2.828, 2.828, 2.828], "face": "(110)", "cells_in_the_ending": 1, "outer_planes_before_relaxing": "FeCo, FeCo at 2.0 Å", "on_the_relaxed_bare_face": "each element's outermost atom lies at a depth of 0.0 Å for Fe and 0.1 Å for Co", "note": "The lattice lengths are the unstrained crystal's, and the bare levels the strained film's.", "bare_work_function_eV": 5.0}, "fit": "3 cells of FeCo(110) on 2 of NiSi(001), with [1-11] along [100], in 34.0 Å² and 76 atoms; the film is strained by +4.3% and −3.9% in the plane and −0.2% along its normal", "values": {"work_of_separation_J_per_m2": 3.72, "shortest_distance_across_A": 2.28, "contact_potential_eV": 0.41}, "standard_errors": {}, "definitions": {"work_of_separation_J_per_m2": "The energy to part the interface into two relaxed slabs, with the film still strained.", "shortest_distance_across_A": "The shortest distance between an atom of the substrate and one of the film.", "contact_potential_eV": "The film's work function less the substrate's, on the bare faces that join."}, "search": ["the learned potential PET-MAD, with D3's dispersion, relaxed 32 placings, and has a work of separation of 4.22 J/m² for this one", "NiSi ends, before relaxing and in one cell of its face, in Si, Ni at 0.6 Å, Ni at 1.3 Å, Si at 1.9 Å", "FeCo ends, before relaxing and in one cell of its face, in FeCo, FeCo at 2.0 Å", "the potential has no spin, and was given Cr in place of Fe and Ni in place of Co", "in the search, ferromagnetic FeCo kept its bulk's structure throughout"], "other_endings": [], "bonding": "shortest distance across 2.28 Å (Co–Si, the film's atom first); contacts within 1.17 times their covalent radii and 0.7 Å of both atoms' shortest: Co–Si 5.9 per nm² at 2.28–2.31 Å, Fe–Si 11.8 per nm² at 2.36–2.50 Å, Co–Ni 5.9 per nm² at 2.51–2.63 Å, Fe–Ni 11.8 per nm² at 2.60–2.97 Å", "structure": {"cell_A": [[0.0, 5.109, 0.0], [-6.657, 0.0, 0.0], [0.0, 0.0, 38.4]], "symbols": "Si Ni Ni Si Si Ni Ni Si Si Ni Ni Si Si Ni Ni Si Si Ni Ni Si Si Ni Ni Si Si Ni Ni Si Si Ni Ni Si Si Ni Ni Si Si Ni Ni Si Fe Co Fe Co Fe Co Fe Co Fe Co Fe Co Fe Co Fe Co Fe Co Fe Co Fe Co Fe Co Fe Co Fe Co Fe Co Fe Co Fe Co Fe Co", "substrate_atoms": 40, "positions_from_the_learned_potential_A": [[-0.83, 0.94, 7.07], [-2.5, 2.42, 7.49], [-2.5, 5.02, 8.15], [-0.83, 3.46, 8.62], [-2.5, 1.61, 9.64], [-0.83, 0.02, 10.2], [-0.83, 2.6, 10.86], [-2.5, 4.19, 11.45], [-0.83, 0.91, 12.37], [-2.5, 2.51, 12.96], [-2.5, 5.07, 13.64], [-0.83, 3.47, 14.23], [-2.49, 1.64, 15.14], [-0.84, 0.03, 15.77], [-0.84, 2.57, 16.41], [-2.5, 4.18, 17.03], [-0.82, 0.83, 18.0], [-2.32, 2.47, 18.54], [-2.67, 5.09, 19.18], [-0.81, 3.83, 19.55], [-4.16, 0.94, 7.07], [-5.83, 2.42, 7.49], [-5.82, 5.02, 8.15], [-4.16, 3.46, 8.62], [-5.82, 1.61, 9.64], [-4.16, 0.02, 10.2], [-4.16, 2.6, 10.86], [-5.82, 4.19, 11.45], [-4.16, 0.91, 12.37], [-5.82, 2.51, 12.96], [-5.82, 5.07, 13.64], [-4.16, 3.47, 14.23], [-5.84, 1.63, 15.15], [-4.16, 0.05, 15.73], [-4.16, 2.62, 16.39], [-5.82, 4.18, 16.99], [-4.16, 1.01, 17.9], [-5.98, 2.49, 18.5], [-5.62, 5.04, 19.17], [-4.15, 3.27, 19.52], [-0.23, 1.82, 31.33], [-2.45, 0.97, 31.33], [-1.34, 0.12, 29.34], [-1.34, 2.67, 29.34], [-0.23, 1.82, 27.34], [-2.45, 0.97, 27.34], [-1.34, 0.12, 25.35], [-1.34, 2.67, 25.35], [-0.23, 1.82, 23.35], [-2.45, 0.97, 23.35], [-1.34, 0.12, 21.35], [-1.34, 2.67, 21.35], [-2.45, 3.52, 31.33], [-4.67, 2.67, 31.33], [-3.56, 1.82, 29.34], [-3.56, 4.37, 29.34], [-2.45, 3.52, 27.34], [-4.67, 2.67, 27.34], [-3.56, 1.82, 25.35], [-3.56, 4.37, 25.35], [-2.45, 3.52, 23.35], [-4.67, 2.67, 23.35], [-3.56, 1.82, 21.35], [-3.56, 4.37, 21.35], [-4.67, 0.12, 31.33], [-0.23, 4.37, 31.33], [-5.78, 3.52, 29.34], [-5.78, 0.97, 29.34], [-4.67, 0.12, 27.34], [-0.23, 4.37, 27.34], [-5.78, 3.52, 25.35], [-5.78, 0.97, 25.35], [-4.67, 0.12, 23.35], [-0.23, 4.37, 23.35], [-5.78, 3.52, 21.35], [-5.78, 0.97, 21.35]], "relaxed_positions_A": [[-0.83, 0.94, 7.07], [-2.5, 2.42, 7.49], [-2.5, 5.02, 8.15], [-0.83, 3.46, 8.62], [-2.5, 1.61, 9.64], [-0.83, 0.02, 10.2], [-0.83, 2.6, 10.86], [-2.5, 4.19, 11.45], [-0.83, 0.91, 12.37], [-2.5, 2.51, 12.96], [-2.5, 5.07, 13.64], [-0.83, 3.47, 14.23], [-2.49, 1.62, 15.16], [-0.82, 0.02, 15.79], [-0.83, 2.57, 16.42], [-2.51, 4.19, 17.05], [-0.81, 0.82, 18.06], [-2.3, 2.49, 18.55], [-2.68, 5.07, 19.2], [-0.85, 3.84, 19.67], [-4.16, 0.94, 7.07], [-5.83, 2.42, 7.49], [-5.82, 5.02, 8.15], [-4.16, 3.46, 8.62], [-5.82, 1.61, 9.64], [-4.16, 0.02, 10.2], [-4.16, 2.6, 10.86], [-5.82, 4.19, 11.45], [-4.16, 0.91, 12.37], [-5.82, 2.51, 12.96], [-5.82, 5.07, 13.64], [-4.16, 3.47, 14.23], [-5.83, 1.63, 15.16], [-4.17, 0.04, 15.75], [-4.15, 2.61, 16.39], [-5.81, 4.17, 17.06], [-4.17, 1.05, 17.97], [-6.01, 2.5, 18.58], [-5.61, 5.02, 19.23], [-4.13, 3.28, 19.58], [-0.33, 1.8, 31.43], [-2.54, 0.95, 31.43], [-1.44, 0.1, 29.43], [-1.44, 2.66, 29.43], [-0.33, 1.8, 27.44], [-2.54, 0.95, 27.44], [-1.44, 0.1, 25.43], [-1.44, 2.65, 25.45], [-0.32, 1.8, 23.45], [-2.56, 0.95, 23.44], [-1.43, 0.14, 21.48], [-1.45, 2.64, 21.55], [-2.54, 3.51, 31.43], [-4.76, 2.66, 31.43], [-3.65, 1.8, 29.43], [-3.65, 4.36, 29.43], [-2.54, 3.51, 27.44], [-4.76, 2.66, 27.44], [-3.66, 1.8, 25.43], [-3.66, 4.36, 25.44], [-2.55, 3.5, 23.45], [-4.76, 2.65, 23.42], [-3.61, 1.69, 21.3], [-3.66, 4.36, 21.53], [-4.76, 0.1, 31.43], [-0.33, 4.36, 31.43], [-5.87, 3.51, 29.43], [-5.87, 0.95, 29.43], [-4.76, 0.1, 27.44], [-0.33, 4.36, 27.44], [-5.87, 3.5, 25.43], [-5.87, 0.95, 25.45], [-4.78, 0.12, 23.42], [-0.32, 4.35, 23.44], [-5.85, 3.46, 21.39], [-5.89, 0.97, 21.48]], "largest_force_eV_per_A": 0.06}, "run_times": ["structure search with the learned potential PET-MAD and D3 (76 atoms): 70 s on 16 vCPUs (AMD EPYC).", "r²SCAN+rVV10 relaxation of a slab in our DFT code, 3 runs (36 to 76 atoms): 59 to 1,248 s each on 16 vCPUs (AMD EPYC, Intel Xeon).", "r²SCAN+rVV10 single point of a slab in our DFT code, 3 runs (36 to 76 atoms): 54 to 422 s each on 16 vCPUs (AMD EPYC, Intel Xeon)."]}